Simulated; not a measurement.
{"formula": "La2NCl3", "space_group": "Ibam", "property": "phonon spectrum", "method": {"name": "harmonic phonons by finite displacements in r²SCAN", "program": "Our DFT code for the forces and phonopy 4.13 for the interpolation, with our own scripts for the force constants and sums", "known_error": "In our tests of r²SCAN, 11 of 136 crystals with a measured structure had an imaginary mode, and in 7 crystals whose lowest mode was at 20i to 73i cm⁻¹, VASP's lay within 9 cm⁻¹ of it."}, "notes": ["The force constants are from frozen waves at 5 distinct wavevectors, on a superlattice that is at least 12 Å across.", "The LO–TO splitting is from Born charges and ε∞ found by perturbation theory in our DFT code with r²SCAN.", "The zone's boundary is listed only where a wave doubles the cell.", "The dispersion's lines are in the reciprocal axes of the conventional cell, and run from Γ up to the wave that doubles the primitive cell. A point with * is interpolated, which is least sure for the lowest branches, and can make a real mode imaginary. At ζ = 0 the longitudinal modes have their shift for that direction. A mode with * that lies below the lowest calculated one may be the interpolation's own error.", "A negative frequency is an imaginary one.", "Wavevectors q are in the reciprocal axes of the conventional cell. After ≡ comes the shortest equivalent one.", "The remaining notes are on the crystal's structure and ground state.", "The gap of a halide in r²SCAN is typically 25 to 35% too narrow, by our tests."], "caution": "Some of these results are doubtful; see the notes after them.", "structure": {"cell": {"a": 6.946, "b": 13.829, "c": 6.171}, "sites": [["La", "8j", 0.177, 0.0937, 0], ["N", "4a", 0, 0, 0.25], ["Cl", "4b", 0.5, 0, 0.25], ["Cl", "8j", 0.1886, 0.8031, 0]], "relaxed_in": "r²SCAN", "starting_structure": "a calculated one from the Materials Project"}, "values": {"has_imaginary_modes": true, "most_imaginary_frequency_cm-1": -13, "most_imaginary_at": "q = (1/2, 1/2, 0)", "highest_frequency_cm-1": 565, "optical_frequencies_at_gamma_cm-1": [28, 64, 68, 71, 75, 88, 90, 105, 109, 109, 122, 131, 132, 132, 147, 147, 149, 158, 176, 176, 185, 194, 197, 206, 210, 213, 290, 333, 336, 358, 464, 493, 559], "frequencies_at_zone_boundary_cm-1": {"q = (1/2, 1/2, 0)": [-13, 36, 39, 45, 53, 71, 85, 98, 100, 100, 105, 105, 109, 116, 127, 131, 134, 139, 142, 147, 162, 172, 172, 193, 197, 198, 211, 216, 253, 290, 333, 339, 358, 495, 530, 563], "q = (0, 0, 1) ≡ (0, 1, 0)": [14, 24, 32, 42, 61, 78, 88, 90, 94, 105, 108, 113, 115, 116, 116, 125, 133, 140, 142, 154, 154, 158, 179, 189, 193, 201, 211, 216, 262, 290, 333, 336, 357, 476, 550, 565], "q = (0, 1/2, 1/2)": [39, 39, 71, 71, 79, 79, 89, 89, 98, 98, 110, 110, 116, 116, 121, 121, 131, 131, 143, 143, 176, 176, 193, 193, 200, 200, 208, 208, 233, 233, 367, 367, 472, 472, 523, 523], "q = (1/2, 0, 1/2)": [63, 63, 63, 63, 78, 78, 87, 87, 89, 89, 106, 106, 108, 108, 121, 121, 137, 137, 146, 146, 183, 183, 197, 197, 205, 205, 206, 206, 232, 232, 372, 372, 482, 482, 508, 508]}, "dispersion_cm-1": {"(ζ, 0, 0)": {"ζ = 0": [0, 0, 0, 28, 64, 68, 75, 75, 88, 90, 105, 109, 109, 122, 131, 132, 132, 147, 147, 149, 158, 176, 176, 194, 197, 206, 210, 213, 255, 290, 333, 336, 358, 493, 520, 559], "ζ = 1/2*": [-16, 34, 39, 47, 67, 68, 84, 88, 97, 98, 104, 107, 108, 120, 130, 130, 134, 137, 142, 146, 162, 172, 176, 193, 195, 198, 211, 216, 253, 290, 333, 339, 358, 513, 513, 563], "ζ = 7/12*": [-17, 35, 41, 42, 65, 73, 87, 93, 94, 98, 105, 108, 110, 120, 129, 129, 134, 137, 141, 144, 163, 173, 175, 192, 193, 198, 211, 217, 253, 290, 333, 339, 358, 508, 519, 563], "ζ = 1": [14, 24, 32, 42, 61, 78, 88, 90, 94, 105, 108, 113, 115, 116, 116, 125, 133, 140, 142, 154, 154, 158, 179, 189, 193, 201, 211, 216, 262, 290, 333, 336, 357, 476, 550, 565]}, "(0, ζ, 0)": {"ζ = 0": [0, 0, 0, 28, 64, 68, 71, 75, 88, 90, 105, 109, 110, 130, 131, 132, 132, 147, 149, 154, 158, 176, 176, 185, 194, 206, 210, 213, 255, 290, 333, 336, 358, 464, 549, 559], "ζ = 1/2*": [6, 27, 29, 44, 51, 64, 83, 87, 91, 93, 107, 108, 111, 126, 128, 132, 135, 136, 145, 154, 158, 167, 178, 187, 194, 204, 212, 213, 259, 290, 331, 338, 358, 470, 549, 562], "ζ = 1": [14, 24, 32, 42, 61, 78, 88, 90, 94, 105, 108, 113, 115, 116, 116, 125, 133, 140, 142, 154, 154, 158, 179, 189, 193, 201, 211, 216, 262, 290, 333, 336, 357, 476, 550, 565]}, "(0, 0, ζ)": {"ζ = 0": [0, 0, 0, 64, 68, 71, 75, 77, 88, 90, 105, 109, 109, 122, 132, 132, 141, 147, 147, 149, 158, 176, 176, 185, 194, 197, 206, 210, 213, 290, 336, 358, 464, 493, 502, 559], "ζ = 1/2*": [36, 43, 69, 75, 79, 81, 81, 89, 97, 100, 109, 109, 117, 117, 119, 120, 126, 137, 141, 149, 176, 176, 187, 197, 198, 203, 205, 211, 233, 234, 366, 368, 471, 476, 510, 534], "ζ = 1": [14, 24, 32, 42, 61, 78, 88, 90, 94, 105, 108, 113, 115, 116, 116, 125, 133, 140, 142, 154, 154, 158, 179, 189, 193, 201, 211, 216, 262, 290, 333, 336, 357, 476, 550, 565]}}, "density_of_states": {"bin_width_cm-1": 40, "percent_of_modes": [3, 13, 23, 17, 15, 10, 2, 1, 3, 3, 1, 2, 4, 3, 1], "percent_imaginary": 0.1}, "mean_frequency_cm-1": null, "zero_point_energy_meV_per_atom": null, "vibrational_entropy_J_per_K_mol_atoms": null, "isochoric_heat_capacity_J_per_K_mol_atoms": null}, "ground_state": {"method": "r²SCAN", "program": "our DFT code", "energy_above_hull_meV_per_atom": 0, "magnetic_order": "none"}, "notes_on_the_results": {"notes": ["There are imaginary modes at 1 of the 5 wavevectors that were calculated. The lowest calculated mode is 13i cm⁻¹ at q = (1/2, 1/2, 0). It has 67% of its kinetic energy on La and 30% on Cl. Cl moves furthest. So the crystal would probably distort at 0 K, unless zero-point motion prevents it. Heat can make such a structure stable, which harmonic phonons can't show.", "The optical frequencies at Γ are without the shift of the longitudinal modes, which takes none above the highest.", "The sums over the modes don't count as values, since they need every mode to be real. With every imaginary mode, which is 0.1% of all, taken as a real one of the same size, the sums over the zone give a mean frequency of 185 cm⁻¹, a zero-point energy of 34.4 meV per atom, and at 298 K an entropy of 34.8 and a heat capacity of 22.8 J/(K·mol of atoms). The lowest gap in the spectrum runs from 290 to 331 cm⁻¹.", "The remaining notes are on the crystal's structure and ground state.", "Learned potentials relaxed some other structures of this formula and put them higher, and DFT didn't calculate them, so one may still be lower."]}, "run_times": {"this_property": ["Our DFT code, r²SCAN single point, 13 runs (12 atoms, 4×4×4 k-mesh): 14 to 35 s each on 4 vCPUs (AMD EPYC), summing to 5.9 min.", "Our DFT code, r²SCAN single point, 35 runs (24 atoms, 32 k-points): 15 to 23 s each on 16 vCPUs (AMD EPYC), summing to 11 min.", "Our DFT code, r²SCAN DFPT permittivity and Born charges with their ground state (12 atoms, 32 k-points, further k-points of its own for the field's response): 15 s on 16 vCPUs (AMD EPYC).", "phonopy, phonon spectrum and thermal properties from given force constants (12 atoms): 4 s on 4 vCPUs (AMD EPYC).", "phonopy, phonon density of states from given force constants (12 atoms): 3 s on 4 vCPUs (AMD EPYC).", "phonopy, phonon dispersion from given force constants (12 atoms): 2 s on 4 vCPUs (AMD EPYC).", "Together these used 3.4 vCPU-hours."]}}